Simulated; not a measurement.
{"formula": "SiO2", "space_group": "C222_1", "property": "point defect", "of": {"defect": "S on O's site", "site": ["O", "4a", 0.809, 0, 0]}, "method": {"name": "r²SCAN supercell at one k-point, searched from several starting structures in PBEsol, corrected for its size, and set against HSE06's band edges", "program": "VASP 6.6.1, with our DFT code for the band edges and the permittivity, and pydefect 0.10.1 for the correction"}, "notes": ["Charges from +2 to −2 were calculated, in a supercell of 48 atoms whose images lie 9.6 Å apart. There, at one mean-value k-point, away from Γ, VASP relaxed 16 defect structures with PBEsol, and then, with r²SCAN, the best at each charge that the defect held. A relaxation stops, often at its first step in the second functional, once it is predicted to gain under 4 meV more in the first or 8 meV in the second, and that gain is counted. One that runs out of steps may have up to 50 meV left. The size correction (after Kumagai and Oba) uses a static permittivity of 3.8 to 3.9 by axis. Of two sites it is on the one that is lowest at a charge of 0, by 0.03 eV in PBEsol. Its other charges were started only there, and on another site its levels may differ. Of the four sites that O has, only three were calculated.", "An electron that might trap itself beside it wasn't sought. Only the nearest neighbours are listed, so longer bonds may be left out.", "The remaining notes are on the crystal's structure and ground state.", "The gap in r²SCAN is typically 20 to 30% too narrow, by our tests."], "caution": "Some of these results are doubtful; see the notes after them.", "values": {"stable_charges": null, "transition_levels": null, "formation_energy_with_fermi_level_at_valence_band_top_eV": null, "formation_energy_with_fermi_level_in_mid_gap_eV": null}, "structure": {"cell": {"a": 4.933, "b": 8.82, "c": 8.209}, "sites": [["Si", "8c", 0.0906, 0.1639, 0.4372], ["O", "4a", 0.809, 0, 0], ["O", "4b", 0, 0.1542, 0.25], ["O", "8c", 0.161, 0.2181, 0.9515]], "relaxed_in": "r²SCAN", "starting_structure": "a calculated one from the Materials Project"}, "ground_state": {"method": "r²SCAN", "program": "our DFT code", "energy_above_hull_meV_per_atom": 9, "magnetic_order": "none"}, "notes_on_the_results": {"notes": ["The band edges are HSE06's, by our DFT code, 7.5 eV apart. Aligned by the mean electrostatic potential, HSE06's valence-band top lies 0.88 eV below r²SCAN's, and its conduction-band bottom 0.27 eV above r²SCAN's, whose gap is 6.34 eV with the supercell's settings. Unless it is said below, a deep level stays put while those edges move, so its depth changes by that edge's shift.", "The defect's levels aren't settled, since at a charge of +2, +1 and −2 the whole cell rearranged. Started from the same rearrangement, the perfect supercell gains nothing that matters in PBEsol, so the rearrangement is the defect's own, and reaches too far for this cell.", "The study goes on without counting those runs of the defect, so none of the numbers below is settled. That leaves no calculated state at a charge of +2, +1 and −2, though one there may be stable. It may lie far lower, so any formation energy below may be far too high, and any charge beyond those that were calculated is a guess. The states that are counted give no level in the gap.", "At a charge of 0, it has 2 Si at 2.12 Å, where O had 2 Si at 1.61 Å, and lies 0.8 Å off the site.", "Formation energy, not settled: 0.45 eV with the Fermi level in mid-gap (0.45 eV at the valence-band top and 0.45 eV at the conduction-band bottom), under the conditions of growth that favour the defect most, with chemical potentials, counted from the elements at 0 K, of 0.00 eV for S and −3.38 eV for O, in equilibrium with solid SiS₂ from the Materials Project.", "At a charge of +2, +1, 0 and −2 at least one starting structure didn't settle, or rearranged the whole cell, and is left out. It didn't settle on every site, so a lower one may have been missed. Not every starting structure settled in the search for a distortion that traps a hole at a charge of 0, so a lower state at a charge of +1 may have been missed.", "These further numbers aren't settled. States at a charge of +2, +1 and −2 aren't counted, since the whole cell rearranged. If they are counted, then by r²SCAN's own states, at +2, +1, 0 and −2, (+1/0) lies 1.20 eV above the valence-band top, the uncounted state at a charge of +2 misses being stable by 1.31 eV and the uncounted state at a charge of −2 misses being stable by 0.36 eV.", "The remaining notes are on the crystal's structure and ground state.", "The crystal's relaxation began in space group P2_1 with 12 atoms in the primitive cell, and ended within 0.03 Å of the higher symmetry of space group C222_1.", "The crystal lies 9 meV per atom above another structure of this formula, a measured one (COD 9005017) in space group P3_221."], "on_the_method": {"known_error": "This sort of defect wasn't checked systematically, but donors' levels deeper than 0.1 eV were 0.4 eV from measured ones on average, and anion vacancies' 0.6 eV; formation energies were 0.5 eV off for Schottky and Frenkel pairs, nearly all in halides, and a like calculation of neutral oxygen vacancies was 0.8 eV off."}}, "run_times": {"this_property": ["Our DFT code, r²SCAN single point, 2 runs (12 atoms): 14 s (48 k-points) and 34 s (256 k-points) on 4 vCPUs (AMD EPYC).", "Our DFT code, HSE06 single point with band energies (12 atoms, 32 k-points, bands at 1 k-point): 30 s on 16 vCPUs (AMD EPYC).", "Our DFT code, r²SCAN single point with band energies (12 atoms, 108 k-points, bands at 4 k-points): 21 s on 4 vCPUs (AMD EPYC).", "Our DFT code, r²SCAN DFPT Γ-point phonons, permittivity and Born charges with their ground state (12 atoms, 48 k-points, further k-points of its own for the field's response): 19 s on 16 vCPUs (AMD EPYC).", "pydefect, finite-size charge corrections, 16 runs: 2 to 3 s each on 4 vCPUs (AMD EPYC), summing to 43 s.", "Its runs, timed or not, include those on the perfect crystal, and any on an element, but not those behind its hull of competing phases."]}}